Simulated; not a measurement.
{"formula": "Fr2KBiF6", "space_group": "Fm-3m", "property": "elastic stiffness", "method": {"name": "r²SCAN, from the stresses under strains of about 1% with the atoms relaxed, at 0 K", "program": "dft", "known_error": "In our tests of r²SCAN on semiconductors and insulators without moments, the bulk modulus was typically 6% from the measured one (167 crystals), and the shear modulus 4%, mostly too high (57)."}, "notes": ["The constants are the independent ones, in Voigt's notation.", "The first three moduli are a polycrystal's, as Hill's means of Reuss's and Voigt's bounds, and they give the sound speeds and the Debye temperature. The hydrostatic bulk modulus is a single crystal's, in the limit of zero pressure. The minimum conductivity is Cahill's estimate of what vibrations alone would carry in the same solid fully disordered, at high temperature, and isn't the crystal's.", "An elastically stable crystal can still have unstable vibrations.", "The values leave out spin–orbit coupling.", "The remaining notes are on the crystal's structure and ground state.", "Nearly all the compounds of Fr from which the hull is built are copies of like elements' compounds, so a missing competing phase is likelier than usual.", "Without spin–orbit coupling, the gap in r²SCAN of a compound of Pb, Bi or Po can be far wider than the real one, as it is in PbTe and Bi₂Te₃.", "With spin–orbit coupling a gap in r²SCAN is usually too narrow, so it needn't be nearer the real one than the gap without."], "values": {"bulk_modulus_GPa": 32.3, "shear_modulus_GPa": 15.5, "young_modulus_GPa": 40.1, "poisson_ratio": 0.29, "elastically_stable": true, "elastic_constants_GPa": {"C11": 67.2, "C12": 14.9, "C44": 10.8}, "density_g_per_cm3": 5.97, "hydrostatic_bulk_modulus_GPa": 32.3, "bulk_modulus_bounds_GPa": [32.3, 32.3], "shear_modulus_bounds_GPa": [14.1, 16.9], "universal_anisotropy_index": 1.0, "bulk_over_shear_modulus": 2.09, "young_moduli_along_x_y_z_GPa": [61.8, 61.8, 61.8], "linear_compressibilities_along_x_y_z_per_TPa": [10.3, 10.3, 10.3], "longitudinal_sound_speed_km_per_s": 2.98, "transverse_sound_speed_km_per_s": 1.61, "mean_sound_speed_km_per_s": 1.8, "debye_temperature_K": 190, "minimum_lattice_thermal_conductivity_W_per_m_K": 0.43}, "structure": {"cell": {"a": 9.65}, "sites": [["Fr", "8c", 0.25, 0.25, 0.25], ["K", "4a", 0, 0, 0], ["Bi", "4b", 0.5, 0.5, 0.5], ["F", "24e", 0.2657, 0, 0]], "relaxed_in": "r²SCAN", "starting_structure": "a guess, made by putting other elements into another crystal's structure, with its cell estimated from like compounds, by learned potentials and a fit to DFT's volumes"}, "ground_state": {"method": "r²SCAN", "program": "dft", "energy_above_hull_meV_per_atom": 0, "magnetic_order": "none"}, "run_times": {"this_property": ["r²SCAN relaxation in a fixed cell for the elastic constants, 2 runs (10 atoms, 5×5×5 k-mesh, 4 steps): 27 to 33 s each on 16 vCPUs (Intel Xeon)."]}}